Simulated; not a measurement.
{"material": "amorphous SiO₂/largely crystalline HfO₂ with an oxide layer of 50% Gd and 50% Ta", "family": "dipole layers between amorphous silica and largely crystalline hafnia", "design": {"dopant": "Gd", "codopant": "Ta", "share": 50}, "added_cations_1e14_per_cm2": {"Gd": 3.63, "Ta": 3.63}, "method": "Learned potentials made this structure. NEP89 quenched the two films, and PET-MAD relaxed them, and then, with every mass set to 25 u, melted the middle of the stack at 5000 K, held it at 3200 K for 4.5 ps, cooled it to 1400 K in 9 ps and then to 100 K, and relaxed it. r²SCAN in VASP at 420 eV (PAW, Γ point, dipole correction) then relaxed it for up to 12 steps, towards 0.12 eV/Å. Atoms tagged 0 stayed where the potentials put them, and those tagged 2 moved as one body. A threshold shift is the vacuum step of a blank, which is the same stack with a layer of HfO₂, less this stack's. The learned potential is poor for open 4f shells, so it melted Y in place of Gd, and only the DFT relaxation tells the two apart. There Gd is trivalent, with its 4f electrons held in the core, so their levels are left out of the gap. Our DFT code has no PAW file of Eu, Gd or Yb with 4f in the core, so VASP calculated these cells. The undoped ones are our DFT code's.", "check_against_measurements": "This method missed its check: for six elements, differences between mean shifts were 0.32 V off, where 0.25 was allowed and predicting no change gives 0.44. That supports a large change's direction, and not its size. The other quantities are unchecked. Measured with Gd alone, in other stacks: about −0.35 V from a cap of unknown dose, though +0.11 V without the gate's silicon overlayer (Caraveo-Frescas et al., Applied Physics Letters, 2012).", "limits": "There is no silicon channel, gate metal or fixed charge, and the layer was put at the interface by hand. The potentials have no explicit long-range electrostatics. PET-MAD's energies favour large dipoles more than r²SCAN's do, so it probably exaggerates differences between layers. The slab's free faces can set its gap. The melt's height is fixed by an assumed volume for each oxide, which the added thickness mostly repeats.", "note": "This is one small glass. Its step scatters from glass to glass by 0.6 to 1.2 V, depending on the layer, so only the mean of many is a prediction. A state's shares are of its weight inside VASP's PAW spheres, and another division would give other shares.", "zero_of_the_shifts": "The blank only adds HfO₂ to HfO₂, which should shift nothing, yet its vacuum step lies 0.26 ± 0.05 V from that of the stack with no layer, for an unknown cause. So the zero of these shifts is unsure by about that much, and those from the blank were mostly more negative than the measured ones. This layer's mean shift is negative from the blank and positive from the stack with no layer, so the calculation doesn't show which way it moves a threshold.", "threshold_shift_of_all_cells_V": {"mean": -0.164, "standard_error": 0.07, "cells": 128, "mean_from_the_stack_with_no_layer": 0.1}, "r2SCAN": {"vacuum_step_hafnia_less_silica_eV": -1.055, "slab_gap_eV": 3.914, "highest_filled_state_shares": {"Si": 0.0, "O": 0.93, "Hf": 0.04, "Ta": 0.01, "Gd": 0.02}, "lowest_empty_state_shares": {"Si": 0.0, "O": 0.12, "Hf": 0.03, "Ta": 0.77, "Gd": 0.08}, "threshold_shift_V": -0.862, "largest_force_left_eV_per_angstrom": 0.227, "dopants": {"Gd": {"effective_coordination_number": 4.89, "oxygen_bond_angstrom": 2.278, "share_of_its_oxygens_on_Si": 0.39, "share_of_its_oxygens_on_Hf": 0.28}, "Ta": {"effective_coordination_number": 4.56, "oxygen_bond_angstrom": 1.923, "share_of_its_oxygens_on_Si": 0.22, "share_of_its_oxygens_on_Hf": 0.39}}, "Si_O_Si_bridges": 43, "oxygens_on_one_Si": 10, "O_O_bonds": 0}, "structure_from_the_learned_potentials": {"cell_angstrom": [10.5, 10.5, 29.0], "elements": "Si Si O O Si O Si O O O O O Si O O O Si O O O O Si O O Si O O O O O Si O O O O O O Si O O Si O O O Si O O O O O O Si O Si O O O Si O Si Si O Si Si Si Si Si O Si O Si O O O O Hf O Hf O O Hf O O Hf Hf Hf O Hf Hf O Hf O O O O O O O O Hf Hf O O O Hf Hf O Hf O O O O O Hf O O Hf Hf O O O Hf O O O O O Hf O O O Hf Hf O O O O Hf Hf Hf O O O O O O O Ta O Ta O Gd O O O O O Ta O Gd O O O O Gd Ta Gd O", "tags": "111011001010100101001111001110011000111011100111001000000111101000000110222122221111121121111222212122212212221121122211112111211122212211212121111111111111111111111111", "positions_angstrom": [[0.166, 7.765, 10.937], [0.812, 4.805, 11.051], [1.025, 6.401, 11.095], [8.092, 8.083, 7.616], [0.23, 2.983, 8.905], [7.599, 7.329, 13.771], [3.524, 4.917, 7.641], [3.116, 3.634, 6.697], [1.117, 8.955, 10.418], [4.098, 6.416, 5.149], [4.69, 3.283, 11.485], [0.769, 2.7, 5.72], [9.859, 9.683, 16.338], [2.774, 8.664, 6.119], [2.64, 6.227, 7.282], [7.576, 1.562, 9.631], [5.498, 5.743, 5.781], [0.522, 4.469, 9.485], [1.29, 6.825, 5.193], [4.812, 10.078, 5.713], [3.604, 7.962, 10.017], [3.65, 4.333, 10.883], [2.698, 8.683, 12.412], [3.24, 0.079, 10.573], [6.309, 0.128, 5.907], [5.06, 5.32, 7.288], [5.865, 6.273, 9.884], [3.972, 5.818, 11.56], [3.522, 4.547, 9.247], [6.863, 2.955, 7.351], [2.055, 2.389, 6.676], [5.039, 1.698, 9.016], [5.367, 8.004, 11.89], [10.346, 6.828, 7.534], [1.585, 2.335, 8.234], [8.13, 5.674, 8.629], [8.549, 0.035, 15.788], [6.092, 9.464, 11.61], [5.668, 9.955, 10.128], [6.619, 6.899, 5.725], [8.363, 2.596, 10.592], [9.92, 2.324, 10.162], [9.496, 7.682, 9.828], [3.594, 10.123, 8.148], [2.75, 7.057, 5.888], [7.934, 6.296, 11.396], [7.514, 3.986, 10.34], [7.654, 9.022, 11.701], [6.418, 1.572, 5.148], [9.166, 7.465, 5.294], [8.119, 2.41, 12.194], [3.431, 10.082, 6.542], [10.021, 4.987, 5.783], [7.791, 7.989, 6.008], [2.642, 0.963, 6.178], [6.151, 4.342, 5.174], [6.517, 0.387, 7.492], [4.699, 7.022, 10.763], [5.849, 0.048, 12.81], [2.675, 9.065, 10.88], [4.394, 0.25, 9.427], [9.66, 3.036, 7.703], [7.328, 5.563, 10.061], [9.029, 7.041, 8.455], [10.364, 6.546, 5.924], [6.956, 3.012, 5.717], [6.589, 1.735, 8.378], [8.534, 3.008, 5.321], [9.867, 3.431, 6.128], [2.154, 4.011, 11.463], [8.239, 7.626, 12.313], [7.341, 9.453, 5.455], [6.118, 7.314, 23.846], [8.511, 9.063, 21.838], [3.311, 0.313, 23.793], [5.835, 3.74, 18.039], [5.789, 2.064, 22.035], [9.928, 0.31, 22.324], [6.118, 0.314, 23.846], [3.261, 9.064, 21.836], [8.644, 5.655, 19.744], [7.297, 3.893, 19.422], [9.697, 3.806, 20.185], [3.255, 2.109, 19.698], [0.413, 3.751, 18.452], [7.262, 9.063, 23.423], [10.096, 8.26, 15.692], [8.282, 1.986, 19.66], [4.676, 7.314, 22.319], [4.42, 3.746, 20.218], [3.136, 8.818, 19.69], [5.325, 7.869, 14.738], [2.793, 9.313, 15.257], [5.789, 5.563, 22.034], [3.26, 2.064, 21.837], [0.869, 0.31, 23.849], [3.26, 5.567, 21.837], [1.241, 4.069, 16.576], [8.559, 3.814, 23.798], [5.849, 7.452, 18.245], [2.014, 5.56, 23.424], [6.118, 3.814, 23.848], [0.539, 9.062, 22.036], [3.947, 4.064, 17.042], [7.263, 5.563, 23.424], [2.014, 2.061, 23.424], [7.297, 7.196, 19.553], [7.263, 2.062, 23.424], [0.868, 3.811, 23.852], [3.309, 3.813, 23.792], [6.698, 6.505, 16.549], [4.618, 7.38, 20.255], [8.51, 2.064, 21.84], [3.0, 0.54, 16.011], [5.139, 5.592, 18.494], [3.31, 7.314, 23.795], [9.926, 7.311, 22.324], [4.677, 3.814, 22.32], [9.748, 5.428, 18.051], [2.047, 4.379, 19.299], [7.099, 0.266, 19.925], [3.48, 5.633, 19.723], [0.538, 5.561, 22.037], [2.689, 0.746, 17.957], [6.783, 1.634, 14.859], [9.655, 7.375, 20.215], [0.538, 2.062, 22.039], [5.614, 0.189, 18.405], [1.406, 9.641, 19.679], [9.629, 9.479, 17.984], [0.87, 7.311, 23.849], [2.015, 9.06, 23.423], [9.926, 3.811, 22.325], [7.007, 9.15, 17.938], [8.559, 7.314, 23.799], [8.56, 0.312, 23.797], [0.664, 0.192, 16.414], [8.417, 9.09, 19.609], [4.678, 0.315, 22.321], [0.631, 0.435, 18.518], [5.788, 9.064, 22.033], [9.623, 0.411, 20.123], [8.51, 5.565, 21.839], [4.271, 0.285, 20.128], [9.343, 2.795, 14.864], [2.421, 7.115, 18.92], [9.845, 7.896, 12.34], [6.264, 6.206, 14.792], [4.813, 2.082, 18.38], [8.048, 2.106, 16.158], [10.116, 4.343, 12.057], [6.472, 9.858, 14.958], [3.014, 2.397, 14.976], [4.627, 5.246, 14.701], [9.547, 5.474, 14.557], [5.014, 0.227, 16.298], [4.479, 8.939, 18.171], [2.914, 4.2, 15.598], [7.139, 3.741, 16.471], [0.206, 6.283, 16.163], [1.244, 2.104, 19.433], [2.094, 5.948, 15.051], [7.088, 4.536, 13.684], [9.56, 2.166, 17.907], [3.221, 7.625, 14.116], [8.956, 4.099, 13.565], [6.01, 2.415, 12.894], [7.156, 1.595, 17.839]]}, "structure_after_r2SCAN": {"cell_angstrom": [10.5, 10.5, 29.0], "elements": "Si Si O O Si O Si O O O O O Si O O O Si O O O O Si O O Si O O O O O Si O O O O O O Si O O Si O O O Si O O O O O O Si O Si O O O Si O Si Si O Si Si Si Si Si O Si O Si O O O O Hf O Hf O O Hf O O Hf Hf Hf O Hf Hf O Hf O O O O O O O O Hf Hf O O O Hf Hf O Hf O O O O O Hf O O Hf Hf O O O Hf O O O O O Hf O O O Hf Hf O O O O Hf Hf Hf O O O O O O O Ta O Ta O Gd O O O O O Ta O Gd O O O O Gd Ta Gd O", "tags": "111011001010100101001111001110011000111011100111001000000111101000000110222122221111121121111222212122212212221121122211112111211122212211212121111111111111111111111111", "positions_angstrom": [[0.224, 7.79, 10.858], [0.874, 4.807, 10.99], [1.054, 6.405, 11.006], [8.092, 8.083, 7.616], [0.221, 2.956, 8.906], [7.838, 7.239, 13.795], [3.524, 4.917, 7.641], [3.116, 3.634, 6.697], [1.156, 8.954, 10.246], [4.098, 6.416, 5.149], [4.778, 3.328, 11.497], [0.769, 2.7, 5.72], [10.219, 9.301, 16.183], [2.774, 8.664, 6.119], [2.64, 6.227, 7.282], [7.582, 1.557, 9.615], [5.498, 5.743, 5.781], [0.547, 4.451, 9.444], [1.29, 6.825, 5.193], [4.812, 10.078, 5.713], [3.644, 7.955, 9.92], [3.714, 4.335, 10.876], [2.606, 8.568, 12.294], [3.296, 0.052, 10.58], [6.309, 0.128, 5.907], [5.06, 5.32, 7.288], [5.88, 6.24, 9.874], [3.983, 5.851, 11.548], [3.552, 4.557, 9.245], [6.863, 2.955, 7.351], [2.055, 2.389, 6.676], [5.039, 1.702, 9.008], [5.339, 8.024, 11.847], [10.346, 6.828, 7.534], [1.585, 2.335, 8.234], [8.13, 5.674, 8.629], [8.879, -0.376, 15.653], [6.083, 9.492, 11.609], [5.722, 9.946, 10.095], [6.619, 6.899, 5.725], [8.353, 2.557, 10.625], [9.917, 2.304, 10.162], [9.493, 7.706, 9.811], [3.594, 10.123, 8.148], [2.75, 7.057, 5.888], [7.946, 6.332, 11.362], [7.562, 3.976, 10.359], [7.635, 9.03, 11.866], [6.418, 1.572, 5.148], [9.166, 7.465, 5.294], [8.14, 2.338, 12.214], [3.431, 10.082, 6.542], [10.021, 4.987, 5.783], [7.791, 7.989, 6.008], [2.642, 0.963, 6.178], [6.151, 4.342, 5.174], [6.517, 0.387, 7.492], [4.718, 7.029, 10.701], [5.791, 0.047, 12.804], [2.688, 9.039, 10.791], [4.425, 0.241, 9.416], [9.66, 3.036, 7.703], [7.347, 5.537, 10.063], [9.029, 7.041, 8.455], [10.364, 6.546, 5.924], [6.956, 3.012, 5.717], [6.589, 1.735, 8.378], [8.534, 3.008, 5.321], [9.867, 3.431, 6.128], [2.211, 4.022, 11.441], [8.34, 7.608, 12.297], [7.341, 9.453, 5.455], [6.573, 6.876, 23.714], [8.965, 8.625, 21.707], [3.765, -0.125, 23.662], [6.296, 3.292, 18.016], [6.244, 1.626, 21.903], [10.382, -0.128, 22.192], [6.572, -0.124, 23.714], [3.716, 8.626, 21.705], [9.147, 5.209, 19.629], [7.814, 3.448, 19.343], [10.235, 3.401, 20.081], [3.642, 1.73, 19.557], [0.9, 3.252, 18.348], [7.716, 8.625, 23.292], [10.543, 7.886, 15.547], [8.729, 1.527, 19.564], [5.131, 6.875, 22.188], [4.951, 3.291, 20.121], [3.556, 8.348, 19.59], [5.474, 7.524, 14.597], [3.19, 9.063, 15.094], [6.244, 5.125, 21.902], [3.715, 1.626, 21.705], [1.323, -0.128, 23.718], [3.715, 5.128, 21.705], [1.771, 3.553, 16.458], [9.013, 3.376, 23.666], [6.241, 7.035, 18.203], [2.468, 5.122, 23.292], [6.572, 3.376, 23.716], [0.993, 8.624, 21.904], [4.541, 3.714, 16.827], [7.718, 5.124, 23.293], [2.468, 1.623, 23.292], [7.793, 6.701, 19.372], [7.717, 1.624, 23.293], [1.323, 3.373, 23.72], [3.764, 3.375, 23.661], [6.935, 6.181, 16.435], [5.081, 6.934, 20.127], [8.965, 1.626, 21.708], [3.47, 0.244, 15.862], [5.626, 5.14, 18.456], [3.765, 6.876, 23.664], [10.38, 6.873, 22.193], [5.132, 3.376, 22.188], [10.312, 4.967, 17.983], [2.717, 3.706, 19.031], [7.533, -0.134, 19.851], [3.959, 5.14, 19.622], [0.993, 5.123, 21.906], [3.039, 0.493, 17.765], [7.131, 1.347, 14.813], [10.115, 6.944, 20.1], [0.992, 1.624, 21.908], [6.026, -0.222, 18.337], [1.839, 9.117, 19.373], [9.99, 9.072, 17.832], [1.324, 6.873, 23.717], [2.469, 8.622, 23.292], [10.381, 3.373, 22.193], [7.388, 8.722, 17.959], [9.014, 6.876, 23.667], [9.014, -0.126, 23.665], [0.996, -0.166, 16.275], [8.852, 8.645, 19.494], [5.132, -0.123, 22.19], [1.036, 0.006, 18.36], [6.243, 8.626, 21.902], [10.066, -0.061, 19.997], [8.965, 5.127, 21.708], [4.673, -0.155, 19.994], [9.702, 2.42, 14.734], [2.866, 6.585, 18.866], [9.926, 7.95, 12.266], [6.516, 5.963, 14.673], [5.21, 1.661, 18.257], [8.464, 1.712, 16.072], [10.198, 4.316, 11.991], [6.79, 9.573, 14.71], [3.748, 2.067, 14.686], [5.026, 4.722, 14.399], [9.847, 5.133, 14.623], [5.413, -0.164, 16.228], [4.863, 8.53, 18.075], [3.404, 3.829, 15.455], [7.627, 3.374, 16.464], [0.684, 5.924, 16.122], [1.62, 1.606, 19.405], [2.567, 5.586, 14.988], [7.404, 4.401, 13.652], [10.012, 1.749, 17.81], [3.399, 7.378, 13.847], [9.218, 3.815, 13.549], [5.885, 2.516, 13.194], [7.574, 1.191, 17.771]]}, "run_times": ["melt and quench of 2 cells with the learned potential PET-MAD, 64 runs (168 atoms): 2,312 to 5,656 s each on 4 vCPUs (AMD EPYC, Intel Xeon).", "r²SCAN relaxation in VASP, 128 runs (168 atoms): 1,260 to 5,704 s each on 16 vCPUs (AMD EPYC, Intel Xeon).", "HSE06 single point in VASP, 4 runs (168 atoms): 2,047 to 4,325 s each on 16 vCPUs (AMD EPYC)."]}